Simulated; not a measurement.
{"formula": "NiFeF4", "space_group": "Pnc2", "property": "effective masses", "method": {"name": "r²SCAN+U without spin–orbit coupling or phonons, as the bare bands' conductivity masses, averaged over each edge's carriers at 300 K", "program": "The DFT code and BoltzTraP2 26.3.1"}, "notes": ["A carrier's mass is the harmonic mean over directions.", "The distance to the next band is the least at one k-point, among the states within 0.1 eV of the edge.", "The moments are held in their order, which a real crystal may have lost at 300 K. Another order, even of nearly the same energy, can halve or double a heavy mass.", "Values are capped at 50 mₑ. A heavier mass is only rough, and the interpolation's noise can make it far too light.", "These masses can depend strongly on the U, and with the same U two codes differed by a quarter in one of our tests. Real carriers in such a crystal may hop as small polarons, which are left out.", "Coordinates of k are in the reciprocal axes of the conventional cell.", "The remaining notes are on the crystal's structure and ground state.", "In our tests on five chlorides and bromides, the gap in r²SCAN with a U was up to 1.5 eV too narrow. We have tested no fluoride, whose gap may be several eV too narrow.", "r²SCAN+U can choose the wrong magnetic order, or give one to a crystal that really has none."], "caution": "Some of these results are doubtful; see the notes after them.", "values": {"electron_mass_mₑ": 9.5, "electron_masses_by_direction_mₑ": {"along a": 8.5, "along c": 9.4, "along b": 11}, "electron_density_of_states_mass_mₑ": 13, "effective_density_of_conduction_states_at_300_K_per_cm3": 1.2e+21, "conduction_bottom_at": "zone-boundary point k = (0.5, 0.5, 0)", "distance_to_the_next_conduction_band_of_its_spin_eV": 0.01, "hole_mass_mₑ": 44, "hole_masses_by_direction_mₑ": {"along a": 21, "along b": "over 50", "along c": "over 50"}, "hole_density_of_states_mass_mₑ": 25, "effective_density_of_valence_states_at_300_K_per_cm3": 3.1e+21, "valence_top_at": "Γ", "distance_to_the_next_valence_band_of_its_spin_eV": 1.84}, "structure": {"cell": {"a": 5.28, "b": 4.678, "c": 5.623}, "sites": [["Ni", "2a", 0, 0, 0], ["Fe", "2b", 0.5, 0, 0.3046], ["F", "4c", 0.1608, 0.2384, 0.2615], ["F", "4c", 0.3244, 0.7233, 0.5277]], "relaxed_in": "r²SCAN+U (U = 2.4 eV on Ni and 2.5 eV on Fe)", "starting_structure": "a calculated one from the Alexandria database"}, "ground_state": {"method": "r²SCAN+U", "program": "dft", "energy_above_hull_meV_per_atom": 19, "magnetic_order": "antiferromagnetic"}, "notes_on_the_results": {"notes": ["Holes, whose edge lies at Γ: 21.3 mₑ along a, 76 along b and 120 along c, with a harmonic mean of 43.8. Their density-of-states mass, with all bands and valleys, is 24.7 mₑ. At the edge's own wavevector, the next band of its spin lies 1.96 eV lower. Among the states within 0.1 eV of the edge, that vertical distance falls to about 1.84 eV.", "HSE06 puts the conduction bottom at Γ, so the electrons' masses may differ from these.", "The remaining notes are on the crystal's structure and ground state.", "Another structure of this formula, one built by analogy with a form of NaMnF₄, in space group P2_1/c, lies 18 meV per atom below the crystal."], "on_the_method": {"known_error": "We have no test on magnets or on bands as narrow as its electrons' and holes', whose masses depend strongly on the functional and the U, and whose real carriers often hop as small polarons."}}, "run_times": {"this_property": ["r²SCAN+U single point with band energies, 5 runs (12 atoms, 256 k-points, spin-polarised): from 23 s (bands at 129 k-points) to 46 s (bands at 320 k-points) on 16 vCPUs (AMD EPYC), summing to 3.0 min.", "BoltzTraP2, band interpolation and Boltzmann transport (12 atoms, 8 bands, 539 irreducible k-points): 10 s on 4 vCPUs (Intel Xeon).", "Together these used 49 vCPU-minutes."]}}